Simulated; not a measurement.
{"formula": "NaBeInF4", "space_group": "P2_1/m", "property": "effective masses", "method": {"name": "r²SCAN+rVV10 without spin–orbit coupling or phonons, as the bare bands' conductivity masses, averaged over each edge's carriers at 300 K", "program": "The DFT code and BoltzTraP2 26.3.1", "known_error": "In our tests against HSE06 with spin–orbit coupling, r²SCAN's mean masses were 8% off for the electrons of 12 semiconductors and 13% off for the holes of nine, which were mostly too light."}, "notes": ["The layers lie in the ab plane.", "A carrier's mass is the harmonic mean over directions.", "The distance to the next band is the least at one k-point, among the states within 0.1 eV of the edge.", "Spin–orbit coupling on its heavy atoms can change the masses markedly.", "Coordinates of k are in the reciprocal axes of the conventional cell.", "The remaining notes are on the crystal's structure and ground state.", "The gap of a halide in r²SCAN+rVV10 is typically 25 to 35% too narrow, by our tests."], "values": {"electron_mass_mₑ": 1.1, "electron_masses_by_direction_mₑ": {"along b": 0.59, "along a": 1.1, "normal to the ab plane": 27}, "electron_mass_within_layers_mₑ": 0.77, "electron_density_of_states_mass_mₑ": 3.2, "effective_density_of_conduction_states_at_300_K_per_cm3": 1.5e+20, "conduction_bottom_at": "near k = (0.5, 0.31, −0.01)", "distance_to_the_next_conduction_band_eV": 0.45, "hole_mass_mₑ": 2.4, "hole_masses_by_direction_mₑ": {"normal to the ab plane": 1.7, "along b": 1.8, "along a": 11}, "hole_mass_within_layers_mₑ": 3.1, "hole_density_of_states_mass_mₑ": 3.1, "effective_density_of_valence_states_at_300_K_per_cm3": 1.4e+20, "valence_top_at": "Γ", "distance_to_the_next_valence_band_eV": 1.71}, "structure": {"cell": {"a": 5.068, "b": 5.25, "c": 7.618, "beta": 100.21}, "sites": [["Na", "2e", 0.2102, 0.25, 0.474], ["Be", "2e", 0.6812, 0.25, 0.3275], ["In", "2e", 0.8596, 0.25, 0.8557], ["F", "2e", 0.3959, 0.25, 0.2267], ["F", "2e", 0.6646, 0.25, 0.5362], ["F", "4f", 0.1473, 0.513, 0.6975]], "relaxed_in": "r²SCAN+rVV10", "starting_structure": "a calculated one from the Alexandria database"}, "ground_state": {"method": "r²SCAN+rVV10", "program": "dft", "energy_above_hull_meV_per_atom": 45, "magnetic_order": "none"}, "run_times": {"this_property": ["r²SCAN+rVV10 single point with band energies, 5 runs (14 atoms, 48 k-points): from 6 s (bands at 84 k-points) to 15 s (bands at 291 k-points) on 16 vCPUs, summing to 51 s.", "r²SCAN+rVV10 single point with band energies (14 atoms, 48 k-points, bands at 1 k-point): 10 s on 4 vCPUs (Intel Xeon).", "BoltzTraP2, band interpolation and Boltzmann transport (14 atoms, 3 bands, 591 irreducible k-points): 8 s on 4 vCPUs (AMD EPYC).", "Together these used 15 vCPU-minutes."]}}